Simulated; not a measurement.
{"formula": "Co2Ni4Pt3", "space_group": "C2/m", "property": "electric field gradients and quadrupole couplings", "method": {"name": "r²SCAN", "program": "our DFT code", "known_error": "These runs use our DFT code's usual PAW data, as the ground state did."}, "notes": ["The gradients are for atoms at rest. Vzz is the tensor's principal value of largest size. A coupling is the size of eQVzz/h, for the isotope's tabulated quadrupole moment Q (Stone, IAEA, INDC(NDS)-0833, 2021). A site's number counts its element's sites in the structure's order.", "Spin–orbit coupling is left out, which can move the gradients at and beside Pt. In our tests it moved some heavy elements' by next to nothing, and Bi's in Bi₂Se₃ by over half.", "The gradients are those of the magnetic state, whose order, uneven filling of the orbitals or slight distortion can give a site a gradient or an asymmetry that the structure's symmetry forbids. Where it makes a site's atoms differ, the largest is given. An NQR line leaves out the hyperfine field of that order, which would split it.", "The remaining notes are on the crystal's structure and ground state.", "r²SCAN puts the magnetic metals Cr, Fe and Co too low in energy beside many of their compounds, so one that has been made can seem unstable, most of all where that element is among its competing phases.", "r²SCAN can give a metal moments that are too large, or that the real one lacks, and can choose the wrong order."], "caution": "Some of these results are doubtful; see the notes after them.", "structure": {"cell": {"a": 11.031, "b": 3.596, "c": 5.895, "beta": 107.95}, "sites": [["Co", "4i", 0.3274, 0, 0.9968], ["Ni", "4i", 0.2193, 0, 0.328], ["Ni", "4i", 0.4394, 0, 0.6693], ["Pt", "2a", 0, 0, 0], ["Pt", "4i", 0.1165, 0, 0.6641]], "relaxed_in": "r²SCAN", "starting_structure": "a calculated one from the Alexandria database"}, "values": {"sites": {"Co": {"Vzz_1e21_V_per_m2": -2.75, "asymmetry": 0.5, "isotope": "59Co", "quadrupole_coupling_size_MHz": 28.0, "highest_NQR_line_MHz": 5.84}, "Ni1": {"Vzz_1e21_V_per_m2": 1.05, "asymmetry": 0.06, "isotope": "61Ni", "quadrupole_coupling_size_MHz": 4.12, "highest_NQR_line_MHz": 2.06}, "Ni2": {"Vzz_1e21_V_per_m2": -1.05, "asymmetry": 0.5, "isotope": "61Ni", "quadrupole_coupling_size_MHz": 4.12, "highest_NQR_line_MHz": 2.15}, "Pt1": {"Vzz_1e21_V_per_m2": -6.21, "asymmetry": 0.53, "Vzz_axis": "at 50° to its shortest bond (to Ni)"}, "Pt2": {"Vzz_1e21_V_per_m2": 5.92, "asymmetry": 0.13, "Vzz_axis": "along b"}}}, "ground_state": {"method": "r²SCAN", "program": "our DFT code", "energy_above_hull_meV_per_atom": 10, "magnetic_order": "ferromagnetic"}, "notes_on_the_results": {"notes": ["By Löwdin's projections in our DFT code, Pt1's d orbitals hold 9.04 electrons, and dxy + dx²−y² − (dxz + dyz)/2 − dz² is +0.04, with z along the axis of Vzz; Pt2's d orbitals hold 9.05 electrons, and dxy + dx²−y² − (dxz + dyz)/2 − dz² is −0.04, with z along the axis of Vzz. These counts move charge from anions to cations, so they compare only between sites with like neighbours, and to about 0.03 electron. A positive imbalance makes Vzz more positive, but uneven p orbitals, which aren't counted, often outweigh it.", "The gradient at Pt1 and Pt2 is what is left of large parts that cancel.", "The gradient at Ni1 and Ni2 is less sure than the known error says. In our repeats of gradients over 0.3 × 10²¹ V/m² that passed our other checks, our DFT code's and VASP's sizes differed by over a quarter at 17 of 48 sites of Ni, against 4% of the sites of most other elements.", "At Co, Ni1 and Ni2, a coarser mesh of k-points may change the gradient by up to a quarter, or by 0.04 × 10²¹ V/m² where it is small.", "We haven't compared a gradient at Pt1 and Pt2 with measurement, so the known error doesn't cover it."]}, "run_times": {"this_property": ["Our DFT code, r²SCAN single point with electric field gradients (9 atoms, 3,888 k-points, spin-polarised): 6.2 min on 16 vCPUs (Intel Xeon).", "Our DFT code, r²SCAN single point with electric field gradients on a coarser k-mesh as a check (9 atoms, 1,620 k-points, spin-polarised): 80 s on 16 vCPUs (Intel Xeon).", "Our DFT code, r²SCAN single point (9 atoms, 784 k-points, spin-polarised): 90 s on 16 vCPUs (AMD EPYC).", "Together these used 2.4 vCPU-hours."]}}